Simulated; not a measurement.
{"formula": "CuCo4GaSe8", "space_group": "F-43m", "property": "relaxed structure and formation energy", "method": {"name": "r²SCAN", "program": "dft", "known_error": "On compounds other than oxides and halides in our tests, it missed measured formation enthalpies by 0.06 eV per atom and volumes by 1.6% on average. Its competing phases and elements may have used any of our builds. Put on one zero, their energies agreed within 0.13 meV per atom in nine of ten, but about one magnetic run in fifty ended in another state."}, "notes": ["A learned potential took the relaxation's first steps, and DFT finished it. No distortion of lower symmetry was looked for, except any that an order of spins or orbitals brings, so the crystal may be unstable against one.", "The hull is built from a list of measured and predicted phases of these elements, in the same method. Most of those were relaxed by a learned potential and then loosely by DFT, which in a few left the potential's cell as it was.", "In our tests the cohesive energies of 22 transition metals missed by 0.4 eV per atom on average, and a compound carries its elements' errors in proportion.", "A label such as Se1 counts that element's sites, in the structure's order.", "Our list of phases has no other structure of this formula, so none was compared.", "r²SCAN puts Cu's and Ag's filled d levels too high, so such a compound's gap is typically 0.6 to 1.1 eV too narrow, and can close."], "caution": "Some of these results are doubtful; see the notes after them.", "values": {"formation_energy_eV_per_atom": -0.41, "energy_above_hull_meV_per_atom": 8, "cohesive_energy_eV_per_atom": 3.69, "band_gap_eV": 0.42, "gap_is_direct": false, "least_direct_gap_eV": 0.76, "density_g_per_cm3": 6.5, "volume_Å3_per_atom": 18.27, "magnetic_order": "none", "dimensions_of_bonding": 3, "is_polar": false, "nearest_neighbours_Å": {"Co–Se": 2.36, "Cu–Se": 2.41, "Ga–Se": 2.42}, "neighbours": {"Cu": "4 Se at 2.41 Å [CuSe₄ tetrahedron]", "Co": "6 Se (3 at 2.36 and 3 at 2.42 Å) [CoSe₆ octahedron, angles 82 to 97°]", "Ga": "4 Se at 2.42 Å [GaSe₄ tetrahedron]", "Se1": "3 Co at 2.42 Å and 1 Ga at 2.42 Å", "Se2": "3 Co at 2.36 Å and 1 Cu at 2.41 Å"}, "shortest_distances_of_other_pairs_Å": {"Co–Co": 3.48}, "lowest_mixture_of_other_formulas": [{"formula": "CuCo5Se8", "space_group": "F-43m", "share_of_atoms": 0.5, "formation_energy_eV_per_atom": -0.351, "structure_is_from": "OQMD"}, {"formula": "CuCo2Se4", "space_group": "Fd-3m", "share_of_atoms": 0.25, "formation_energy_eV_per_atom": -0.361, "structure_is_by_analogy": true}, {"formula": "CoGa2Se4", "space_group": "I-4", "share_of_atoms": 0.25, "formation_energy_eV_per_atom": -0.609, "structure_is_by_analogy": true}], "energy_above_that_mixture_meV_per_atom": 8}, "structure": {"cell": {"a": 10.076}, "sites": [["Cu", "4a", 0, 0, 0], ["Co", "16e", 0.6278, 0.6278, 0.6278], ["Ga", "4c", 0.25, 0.25, 0.25], ["Se", "16e", 0.3888, 0.3888, 0.3888], ["Se", "16e", 0.8617, 0.8617, 0.8617]], "relaxed_in": "r²SCAN", "before_relaxation": {"source": "a guess, made by putting other elements into another crystal's structure, and relaxing or resizing it with learned potentials", "space_group": "F-43m", "cell": {"a": 10.075}, "sites": [["Cu", "4a", 0, 0, 0], ["Co", "16e", 0.6278, 0.6278, 0.6278], ["Ga", "4c", 0.25, 0.25, 0.25], ["Se", "16e", 0.3886, 0.3886, 0.3886], ["Se", "16e", 0.8621, 0.8621, 0.8621]]}}, "notes_on_the_results": {"notes": ["With a gap as narrow as this crystal's, r²SCAN can put the wrong valley lowest, as it does in Ge.", "Through its 4 Se, Cu shares corners with 12 Co. Through its 6 Se, Co shares edges with 6 Co, and corners with 3 Cu and 3 Ga. Through its 4 Se, Ga shares corners with 12 Co.", "The formation energy is relative to fcc Cu, ferromagnetic fcc Co (lower in r²SCAN than its usual form), α-Ga and trigonal Se.", "The relaxed crystal is itself among the listed phases, one built by analogy with a form of CuGaCr₄Se₈.", "No lower state came from starting with parallel or opposed spins.", "The band gap is indirect, from Γ to a point near k = (0.89, 0, 0). The least direct gap lies at a point near k = (0.74, 0, 0). Here k is in the reciprocal axes of the conventional cell."]}, "run_times": {"relaxation_and_ground_state": ["The learned potential PET-OMat, first guess at the structure, which DFT may not use (14 atoms): 9 s on 4 vCPUs (AMD EPYC).", "r²SCAN single point, 6 runs (14 atoms): from 10 s (4×4×4 k-mesh, light settings) to 30 s (5×5×5 k-mesh, spin-polarised, light settings) on 4 vCPUs (AMD EPYC), summing to 2.2 min.", "r²SCAN single point, 4 runs (spin-polarised, light settings): from 34 s (14 atoms, 5×5×5 k-mesh) to 73 s (28 atoms, 64 k-points) on 16 vCPUs (AMD EPYC), summing to 3.9 min.", "r²SCAN relaxation (14 atoms, 4×4×4 k-mesh, 5 steps): 21 s on 4 vCPUs (AMD EPYC).", "r²SCAN single point with band energies, 2 runs (14 atoms, 5×5×5 k-mesh): 20 s (bands at 13 k-points) and 33 s (bands at 32 k-points) on 4 vCPUs (AMD EPYC).", "Together these used 76 vCPU-minutes."]}}